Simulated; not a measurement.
{"formula": "Nb12Ga3Sn", "space_group": "Pmmm", "property": "relaxed structure and formation energy", "method": {"name": "r²SCAN", "program": "dft", "known_error": "On alloys and other crystals with few anions or none in our tests, it missed measured formation enthalpies by 0.05 eV per atom and volumes by 1.5% on average. Its competing phases and elements may have used any of our builds. Put on one zero, their energies agreed within 0.13 meV per atom in nine of ten, but about one magnetic run in fifty ended in another state."}, "notes": ["A learned potential took the relaxation's first steps, and DFT finished it. No distortion of lower symmetry was looked for, except any that an order of spins or orbitals brings, so the crystal may be unstable against one.", "The values with spin–orbit coupling rest on a further run, with no atom moved. All the others leave it out.", "The hull is built from a list of measured and predicted phases of these elements, in the same method. Most of those were relaxed by a learned potential and then loosely by DFT, which in a few left the potential's cell as it was.", "In our tests the cohesive energies of 22 transition metals missed by 0.4 eV per atom on average, and a compound carries its elements' errors in proportion.", "The states at the Fermi level are averaged over about 0.1 eV.", "A label such as Nb1 counts that element's sites, in the structure's order.", "The formation energy is relative to bcc Nb, α-Ga and grey Sn.", "Our list of phases has no other structure of this formula, so none was compared.", "r²SCAN puts grey tin, the reference for Sn, about 0.1 eV per atom too far below white tin, the metal (against the real difference in Mehl et al., arXiv:2010.07168). So a metal's formation energy can be about 0.1 eV too high for each Sn atom, as our fit to measured intermetallics also finds, with a wide scatter. That changes its energy above the hull only where elemental Sn is a competing phase."], "values": {"formation_energy_eV_per_atom": -0.227, "energy_above_hull_meV_per_atom": 40, "cohesive_energy_eV_per_atom": 5.79, "band_gap_eV": 0.0, "states_at_fermi_level_per_eV_per_atom": 1.34, "unenhanced_sommerfeld_coefficient_mJ_per_K2_per_mol_of_atoms": 3.17, "density_g_per_cm3": 8.52, "volume_Å3_per_atom": 17.57, "magnetic_order": "none", "formation_energy_with_spin_orbit_eV_per_atom": -0.228, "band_gap_with_spin_orbit_eV": 0.0, "states_at_fermi_level_with_spin_orbit_per_eV_per_atom": 1.34, "dimensions_of_bonding": 3, "is_polar": false, "nearest_neighbours_Å": {"Nb–Nb": 2.49, "Nb–Ga": 2.84, "Nb–Sn": 2.93}, "neighbours": {"Nb1 and Nb3": "10 Nb (2 at 2.50 to 2.69 and 8 at 3.10 to 3.19 Å) and 4 Ga at 2.89 to 2.94 Å", "Nb2 and Nb4": "10 Nb (2 at 2.49 to 2.73 and 8 at 3.19 to 3.27 Å), 2 Ga at 2.87 to 2.88 Å and 2 Sn at 2.93 Å", "Nb5": "10 Nb (2 at 2.58 to 2.63 and 8 at 3.10 to 3.27 Å), 3 Ga (1 at 2.84 and 2 at 2.90 Å) and 1 Sn at 2.98 Å", "Ga1": "12 Nb (4 at 2.84 and 8 at 2.89 Å) [icosahedron]", "Ga2": "12 Nb at 2.87 to 2.94 Å [icosahedron]", "Sn": "12 Nb (8 at 2.93 and 4 at 2.98 Å) [icosahedron]"}, "lowest_mixture_of_other_formulas": [{"formula": "Nb3Ga2", "space_group": "P4/mbm", "share_of_atoms": 0.469, "formation_energy_eV_per_atom": -0.449, "structure_is_from": "the Materials Project"}, {"formula": "Nb", "share_of_atoms": 0.281}, {"formula": "Nb3Sn", "space_group": "Pm-3n", "share_of_atoms": 0.25, "formation_energy_eV_per_atom": -0.226, "structure_is_from": "the Materials Project"}], "energy_above_that_mixture_meV_per_atom": 40}, "structure": {"cell": {"a": 5.193, "b": 5.208, "c": 10.395}, "sites": [["Nb", "2i", 0.2591, 0, 0], ["Nb", "2j", 0.2397, 0, 0.5], ["Nb", "2r", 0, 0.5, 0.1219], ["Nb", "2r", 0, 0.5, 0.3687], ["Nb", "4v", 0.5, 0.2478, 0.2424], ["Ga", "1f", 0.5, 0.5, 0], ["Ga", "2q", 0, 0, 0.2511], ["Sn", "1h", 0.5, 0.5, 0.5]], "relaxed_in": "r²SCAN", "before_relaxation": {"source": "a calculated one from the Alexandria database", "space_group": "Pmmm", "cell": {"a": 5.241, "b": 5.247, "c": 10.426}, "sites": [["Nb", "2i", 0.2558, 0, 0], ["Nb", "2j", 0.2438, 0, 0.5], ["Nb", "2r", 0, 0.5, 0.1228], ["Nb", "2r", 0, 0.5, 0.3703], ["Nb", "4v", 0.5, 0.2466, 0.2433], ["Ga", "1f", 0.5, 0.5, 0], ["Ga", "2q", 0, 0, 0.2513], ["Sn", "1h", 0.5, 0.5, 0.5]]}}, "notes_on_the_results": {"notes": ["No lower state came from starting with parallel or opposed spins."]}, "run_times": {"relaxation_and_ground_state": ["The learned potential PET-MAD, first guess at the structure, which DFT may not use (16 atoms): 8 s on 4 vCPUs (AMD EPYC).", "r²SCAN single point, 2 runs (16 atoms): 22 s (144 k-points, light settings) and 35 s (36 k-points, spin-polarised) on 4 vCPUs (Intel Xeon).", "r²SCAN single point, 13 runs (16 atoms): from 7 s to 58 s (both of those: 144 k-points, spin-polarised, light settings) on 16 vCPUs, summing to 4.1 min.", "r²SCAN relaxation (16 atoms, 144 k-points, 7 steps): 23 s on 16 vCPUs (Intel Xeon).", "r²SCAN single point with band energies (16 atoms, 180 k-points, bands at 170 k-points): 19 s on 16 vCPUs (Intel Xeon).", "r²SCAN single point with density of states (16 atoms, 64 k-points, 512-point k-mesh for the density of states): 7 s on 16 vCPUs (AMD EPYC).", "r²SCAN+SOC single point with density of states (16 atoms, 64 k-points, 512-point k-mesh for the density of states): 63 s on 16 vCPUs (Intel Xeon).", "Together these used 99 vCPU-minutes."]}}